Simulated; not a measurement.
{"formula": "AgCu3S2", "space_group": "Ibam", "property": "band gap under pressure", "method": {"name": "r²SCAN, from cells of slightly less and more volume with the shape and atoms relaxed, at 0 K", "program": "dft", "known_error": "In our tests of r²SCAN on nine mostly stiff crystals without moments, the gap's dE/d ln V was on average 1.0 eV from the measured one and its dE/dP 7 meV per GPa, though a soft crystal's error per GPa can be many times that."}, "notes": ["The remaining notes are on the crystal's structure and ground state.", "r²SCAN puts Cu's and Ag's filled d levels too high, so such a compound's gap is typically 0.6 to 1.1 eV too narrow, and can close."], "values": {"gap_slope_with_pressure_meV_per_GPa": -162, "gap_slope_with_log_volume_eV": 8.02, "least_direct_gap_slope_with_log_volume_eV": 11.3, "hydrostatic_bulk_modulus_GPa": 49.5}, "structure": {"cell": {"a": 7.308, "b": 9.159, "c": 6.811}, "sites": [["Ag", "4a", 0, 0, 0.25], ["Cu", "4d", 0.5, 0, 0], ["Cu", "8e", 0.25, 0.25, 0.25], ["S", "8j", 0.2428, 0.1091, 0]], "relaxed_in": "r²SCAN", "starting_structure": "a calculated one from the Alexandria database"}, "ground_state": {"method": "r²SCAN", "program": "dft", "energy_above_hull_meV_per_atom": 92, "band_gap_eV": 0.95, "magnetic_order": "none"}, "notes_on_the_results": {"notes": ["With 2% less and more volume (steps of 0.02 in ln V), and the shape and atoms relaxed, the pressure changes by +1.03 and −0.95 GPa, which is a bulk modulus of 49.5 GPa. Each 1% of volume changes a by 0.20%, b by 1.29% and c by −0.49%.", "The r²SCAN gap changes by −158 meV when squeezed and by +163 meV when stretched, so dE/d ln V is 8.02 eV and dE/dP is −162.1 meV per GPa.", "The least direct gap changes by −226 meV when squeezed and by +226 meV when stretched, so its dE/d ln V is 11.30 eV and its dE/dP is −228.3 meV per GPa."]}, "run_times": {"this_property": ["r²SCAN relaxation in a fixed cell, 8 runs (12 atoms, 192 k-points): from 8 s (2 steps) to 17 s (3 steps) on 16 vCPUs (AMD EPYC), summing to 90 s.", "r²SCAN single point with band energies, 3 runs (12 atoms): from 15 s (45 k-points, bands at 47 k-points) to 18 s (5×5×5 k-mesh, bands at 38 k-points) on 4 vCPUs (AMD EPYC), summing to 49 s.", "Together these used 27 vCPU-minutes."]}}